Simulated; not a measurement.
{"material": "amorphous Si₄₆C₂₅N₁₉H₁₀ at 2.580 g/cm³", "family": "covalent amorphous films", "design": {"base": "Si", "second": "N", "second_percent": 19, "third": "H", "third_percent": 10, "fourth": "C", "fourth_percent": 25, "packing": 98}, "nominal_atomic_percent": {"C": 25.0, "H": 10.0, "N": 19.0, "Si": 46.0}, "method": "One cell of this glass, which learned potentials quenched from the melt and DFT then relaxed. One cell's values scatter about the glass's. Springs hindered gas molecules from forming while it was hot, and where there is Si they also hinder any O from bonding to C or H. The density is an input. So fast a quench leaves far more dangling bonds than a real film has, and the composition may really crystallise or unmix. VASP then calculated the cells in r²SCAN+rVV10 at one k-point, without spin. A cell counts as relaxed if no force is over 0.15 eV/Å. A learned potential proposes how the ions follow a strain or a field, and directions in which it slides are pinned. That can leave one cell's modulus a fifth too high. The moduli are Voigt's averages, an upper bound. Neighbours are counted within 0.4 Å of the sum of their covalent radii but not across four-membered rings, and their means are over the atoms other than hydrogen. The mean bond length averages each kind of bond's median, and leaves out bonds to hydrogen. The formation energy is from the elements' crystals and molecules, whose runs had their own cutoff and k-meshes, with no correction. The electrons' responses are plain r²SCAN's. The spectrum is of independent electrons on a finer mesh, with the empty bands raised by HSE06's shift. The index is at 633 nm, from ε∞ in a finite field, with that spectrum's dispersion. A defect's absorption can pull a cell's index below √ε∞.", "check_against_measurements": {"summary": "Against measurements on deposited films, at their measured densities, this method's mean error, and its root-mean-square error in a change, were: Young's modulus 15% high and 31% (9 cases, and 4 with no value); index 31% high and 76% (10 cases, and 7 with no value); dielectric constant κ 4% low and 23% (13 cases, and 1 with no value). Over amorphous materials of all sorts, they were 1% high and 2% for 50 bond lengths, and 1% high and 13% for 53 coordination numbers. The index did no better than predicting no change. No formation energy or thermal conductivity was compared.", "properties": {"Young's modulus": {"bar": "missed, with an error in a change of 31%, against a bar of 22% and 143% for predicting no change", "least_change_taken_as_resolved": "37%"}, "dielectric constant κ": {"bar": "missed, with an error in a change of 23%, against a bar of 15% and 40% for predicting no change", "least_change_taken_as_resolved": "27%"}, "mean bond length": {"bar": "missed, with an error in a change of 2.7% among films, against a bar of 2% and 22% for predicting no change", "least_change_taken_as_resolved": "4%"}, "mean coordination number": {"bar": "missed, with an error in a change of 13% (15% among films), against a bar of 10% and 69% for predicting no change", "least_change_taken_as_resolved": "17%"}}, "failed": {"refractive index": "an error in a change of 76%, against a bar of 3.5% and 18% for predicting no change"}}, "atoms_in_the_cell": {"C": 28, "H": 11, "N": 21, "Si": 51}, "density_g_per_cm3": 2.58, "youngs_modulus_gpa": 208.503, "mean_coordination": 3.75, "mean_bond_length_angstrom": 1.889, "formation_energy_ev_per_atom": -0.258, "pressure_gpa": -8.492, "static_dielectric_constant": 10.911, "refractive_index": 2.446, "bulk_modulus_gpa": 104.003, "shear_modulus_gpa": 89.42, "electronic_dielectric_constant": 6.192, "hse06_gap_between_levels_at_gamma_ev": 0.959, "failures": [], "structure_from_the_learned_potential": {"cubic_cell_side_angstrom": 11.01, "positions_angstrom": {"C": [[8.398, 1.319, 3.245], [1.461, 0.624, 7.585], [4.362, 7.306, 0.303], [9.913, 4.464, 9.493], [5.709, 5.025, 1.926], [3.074, 1.152, 1.68], [9.123, 7.102, 8.942], [10.546, 0.86, 5.239], [6.687, 0.242, 8.587], [9.606, 5.973, 1.089], [5.361, 1.186, 3.679], [10.618, 8.723, 0.135], [10.256, 3.827, 3.521], [6.754, 9.235, 4.076], [0.843, 6.158, 7.455], [8.185, 6.456, 3.834], [5.439, 10.311, 0.57], [2.748, 9.682, 10.804], [1.755, 3.432, 8.983], [0.923, 0.695, 10.591], [6.215, 1.818, 0.804], [3.903, 1.313, 9.646], [1.458, 3.454, 5.769], [2.566, 1.195, 4.653], [1.386, 6.167, 10.601], [3.899, 9.016, 2.664], [9.41, 2.405, 0.621], [2.66, 4.07, 3.216]], "H": [[8.342, 8.038, 6.125], [4.459, 3.912, 8.878], [9.366, 5.311, 6.67], [6.289, 2.893, 7.857], [6.138, 4.044, 10.417], [6.484, 4.393, 4.559], [9.438, 2.856, 6.624], [5.211, 5.583, 8.008], [4.274, 3.444, 5.342], [3.202, 4.908, 7.196], [8.022, 4.102, 2.164]], "N": [[6.786, 7.832, 1.622], [0.296, 8.941, 6.108], [1.052, 3.351, 0.726], [7.777, 8.941, 10.207], [1.241, 9.899, 3.549], [4.041, 9.979, 8.089], [3.296, 7.382, 8.618], [5.041, 6.624, 3.882], [7.329, 1.5, 5.92], [9.364, 9.429, 4.101], [1.57, 7.441, 1.937], [8.084, 10.528, 1.51], [4.536, 1.252, 6.709], [0.163, 6.058, 4.685], [6.015, 8.011, 8.239], [9.851, 10.109, 8.586], [1.282, 8.898, 8.81], [7.091, 6.199, 10.397], [2.457, 7.558, 4.862], [0.364, 1.325, 2.543], [3.822, 3.613, 0.373]], "Si": [[4.7, 6.927, 7.698], [0.389, 9.865, 7.648], [7.062, 9.431, 0.665], [6.176, 1.538, 7.271], [9.467, 8.794, 9.759], [0.934, 4.463, 4.197], [0.794, 4.394, 10.293], [0.97, 7.232, 5.788], [9.456, 4.118, 1.771], [2.252, 8.467, 3.246], [1.188, 1.519, 5.919], [10.045, 5.762, 8.019], [3.461, 0.601, 7.946], [7.992, 1.335, 1.386], [8.676, 0.493, 8.497], [1.636, 7.004, 8.908], [5.582, 3.586, 0.686], [7.299, 7.534, 9.283], [4.168, 7.479, 5.367], [3.004, 3.028, 4.727], [8.163, 10.366, 3.232], [0.753, 1.744, 9.017], [2.812, 6.567, 0.942], [3.512, 3.147, 9.695], [6.948, 1.549, 4.274], [1.862, 0.51, 3.063], [6.478, 5.527, 3.597], [0.912, 9.776, 10.589], [10.899, 9.983, 4.705], [9.073, 1.421, 6.416], [4.284, 0.553, 5.047], [8.544, 7.168, 2.112], [4.992, 0.792, 1.913], [3.071, 9.027, 9.094], [5.653, 0.685, 10.265], [9.572, 5.353, 4.523], [8.196, 8.214, 4.665], [2.618, 3.08, 1.531], [8.862, 5.828, 10.361], [4.1, 9.041, 0.829], [2.757, 0.525, 10.95], [5.405, 9.551, 5.42], [5.501, 8.286, 3.06], [1.8, 4.432, 7.323], [0.153, 1.823, 0.881], [3.931, 5.418, 2.615], [9.572, 2.545, 9.665], [5.914, 6.508, 0.667], [10.145, 1.868, 3.668], [5.773, 9.7, 7.758], [0.228, 7.163, 0.801]]}}, "structure_relaxed_by_dft": {"cubic_cell_side_angstrom": 11.01, "positions_angstrom": {"C": [[8.407, 1.312, 3.255], [1.465, 0.632, 7.579], [4.338, 7.295, 0.263], [9.918, 4.458, 9.502], [5.71, 5.025, 1.929], [3.077, 1.158, 1.676], [9.113, 7.091, 8.961], [10.547, 0.875, 5.249], [6.694, 0.226, 8.573], [9.615, 5.965, 1.115], [5.363, 1.19, 3.685], [10.611, 8.735, 0.125], [10.266, 3.817, 3.503], [6.749, 9.213, 4.101], [0.815, 6.155, 7.452], [8.182, 6.443, 3.892], [5.422, 10.315, 0.56], [2.75, 9.688, 10.79], [1.762, 3.443, 8.973], [0.923, 0.686, 10.59], [6.221, 1.818, 0.809], [3.904, 1.322, 9.641], [1.472, 3.458, 5.756], [2.575, 1.189, 4.647], [1.367, 6.172, 10.595], [3.917, 9.038, 2.667], [9.408, 2.381, 0.618], [2.67, 4.081, 3.201]], "H": [[8.342, 8.033, 6.195], [4.473, 3.928, 8.862], [9.3, 5.294, 6.749], [6.291, 2.902, 7.879], [6.157, 4.047, 10.406], [6.427, 4.363, 4.558], [9.476, 2.878, 6.639], [5.219, 5.557, 7.972], [4.305, 3.456, 5.341], [3.197, 4.937, 7.174], [8.03, 4.076, 2.167]], "N": [[6.703, 7.848, 1.638], [0.314, 8.948, 6.113], [1.067, 3.329, 0.701], [7.755, 8.933, 10.215], [1.243, 9.9, 3.56], [4.04, 9.975, 8.082], [3.271, 7.38, 8.565], [5.035, 6.621, 3.882], [7.346, 1.514, 5.923], [9.343, 9.459, 4.191], [1.574, 7.455, 1.922], [8.059, 10.517, 1.524], [4.531, 1.27, 6.714], [0.157, 6.054, 4.677], [6.011, 7.997, 8.23], [9.828, 10.098, 8.561], [1.286, 8.913, 8.809], [7.09, 6.197, 10.427], [2.46, 7.532, 4.863], [0.376, 1.335, 2.546], [3.83, 3.62, 0.362]], "Si": [[4.697, 6.91, 7.695], [0.392, 9.878, 7.642], [7.033, 9.422, 0.677], [6.177, 1.553, 7.269], [9.453, 8.785, 9.767], [0.949, 4.451, 4.175], [0.798, 4.397, 10.292], [0.965, 7.235, 5.797], [9.465, 4.1, 1.744], [2.263, 8.474, 3.227], [1.198, 1.53, 5.907], [10.023, 5.754, 8.029], [3.458, 0.603, 7.95], [7.991, 1.314, 1.394], [8.67, 0.474, 8.492], [1.619, 7.0, 8.898], [5.597, 3.588, 0.681], [7.292, 7.517, 9.296], [4.163, 7.459, 5.356], [3.032, 3.032, 4.719], [8.16, 10.349, 3.249], [0.764, 1.743, 9.014], [2.791, 6.573, 0.899], [3.523, 3.159, 9.682], [6.951, 1.561, 4.27], [1.872, 0.502, 3.052], [6.484, 5.503, 3.601], [0.913, 9.769, 10.568], [10.902, 9.993, 4.716], [9.089, 1.447, 6.418], [4.284, 0.557, 5.049], [8.654, 7.29, 2.149], [4.996, 0.766, 1.914], [3.082, 9.017, 9.094], [5.654, 0.686, 10.265], [9.593, 5.363, 4.396], [8.198, 8.203, 4.725], [2.63, 3.076, 1.517], [8.853, 5.828, 10.392], [4.094, 9.019, 0.813], [2.756, 0.527, 10.945], [5.392, 9.544, 5.408], [5.517, 8.272, 3.041], [1.795, 4.444, 7.318], [0.155, 1.806, 0.882], [3.936, 5.435, 2.585], [9.548, 2.545, 9.675], [5.89, 6.525, 0.677], [10.148, 1.861, 3.667], [5.767, 9.693, 7.747], [0.212, 7.178, 0.803]]}}, "run_times": ["melt and quenches on learned NEPs in LAMMPS, and an anneal on PET-MAD-S 1.6, 6 runs (109 to 111 atoms): 3,687 to 6,558 s each on 4 vCPUs (AMD EPYC).", "r²SCAN+rVV10 relaxation in VASP, 6 runs (109 to 111 atoms): 377 to 997 s each on 16 vCPUs (AMD EPYC, Intel Xeon).", "r²SCAN response to a field in VASP, 4 runs (109 to 111 atoms): 1,023 to 2,281 s each on 16 vCPUs (AMD EPYC, Intel Xeon).", "r²SCAN+rVV10 force constants in VASP, 4 runs (109 to 111 atoms): 432 to 860 s each on 16 vCPUs (AMD EPYC, Intel Xeon).", "r²SCAN+rVV10 elastic constants in VASP, 6 runs (109 to 111 atoms): 529 to 1,789 s each on 16 vCPUs (AMD EPYC, Intel Xeon).", "HSE06 levels in VASP, 4 runs (109 to 111 atoms): 77 to 115 s each on 16 vCPUs (AMD EPYC, Intel Xeon).", "r²SCAN optical spectrum in VASP, 4 runs (109 to 111 atoms): 301 to 833 s each on 16 vCPUs (AMD EPYC, Intel Xeon).", "r²SCAN response to a field in VASP (again, by damped steps, as the Born charges had missed their sum rule) (111 atoms): 2,828 s on 16 vCPUs (AMD EPYC)."]}